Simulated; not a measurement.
{"formula": "BiZnInS4", "space_group": "Imma", "property": "elastic stiffness", "method": {"name": "r²SCAN, from the stresses under strains of about 1% with the atoms relaxed, at 0 K", "program": "dft", "known_error": "In our tests of r²SCAN on semiconductors and insulators without moments, the bulk modulus was typically 6% from the measured one (167 crystals), and the shear modulus 4%, mostly too high (57)."}, "notes": ["The constants are the independent ones, in Voigt's notation, with x along a and y in the plane of a and b.", "The first three moduli are a polycrystal's, as Hill's means of Reuss's and Voigt's bounds, and they give the sound speeds and the Debye temperature. The hydrostatic bulk modulus is a single crystal's, in the limit of zero pressure. The minimum conductivity is Cahill's estimate of what vibrations alone would carry in the same solid fully disordered, at high temperature, and isn't the crystal's.", "An elastically stable crystal can still have unstable vibrations.", "The values leave out spin–orbit coupling."], "caution": "The crystal's structure or ground state is in some doubt; see the notes after the results.", "structure": {"cell": {"a": 7.667, "b": 7.771, "c": 10.941}, "sites": [["Bi", "4c", 0.25, 0.25, 0.25], ["Zn", "4e", 0, 0.25, 0.6277], ["In", "4a", 0, 0, 0], ["S", "8h", 0, 0.0084, 0.7586], ["S", "8i", 0.2382, 0.25, 0.9949]], "relaxed_in": "r²SCAN", "starting_structure": "a calculated one from the Alexandria database"}, "values": {"bulk_modulus_GPa": 70.4, "shear_modulus_GPa": 26.6, "young_modulus_GPa": 70.8, "poisson_ratio": 0.33, "elastically_stable": true, "elastic_constants_GPa": {"C11": 107, "C12": 43.2, "C13": 53.7, "C22": 117, "C23": 59.3, "C33": 97.9, "C44": 34.5, "C55": 30.1, "C66": 18.0}, "density_g_per_cm3": 5.27, "hydrostatic_bulk_modulus_GPa": 70.3, "bulk_modulus_bounds_GPa": [70.3, 70.4], "shear_modulus_bounds_GPa": [25.6, 27.5], "universal_anisotropy_index": 0.38, "bulk_over_shear_modulus": 2.65, "young_moduli_along_x_y_z_GPa": [76.2, 79.2, 56.7], "linear_compressibilities_along_x_y_z_per_TPa": [5.24, 4.19, 4.8], "longitudinal_sound_speed_km_per_s": 4.48, "transverse_sound_speed_km_per_s": 2.24, "mean_sound_speed_km_per_s": 2.52, "debye_temperature_K": 263, "minimum_lattice_thermal_conductivity_W_per_m_K": 0.61}, "ground_state": {"method": "r²SCAN", "program": "dft", "energy_above_hull_meV_per_atom": 71, "magnetic_order": "none"}, "notes_on_the_results": {"notes": ["The remaining notes are on the crystal's structure and ground state.", "Spin–orbit coupling narrows the gap in r²SCAN little, if at all. In our tests on such compounds of Pb, Bi or Po, that gap was typically 20 to 30% narrower than HSE06's, which may itself be too wide."]}, "run_times": {"this_property": ["r²SCAN relaxation in a fixed cell for the elastic constants, 7 runs (14 atoms, 192 k-points): from 12 s (3 steps) to 44 s (4 steps) on 16 vCPUs, summing to 3.1 min."]}}